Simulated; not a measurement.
{"formula": "CuSnAsS4", "space_group": "Imma", "property": "orbital make-up of the electronic states", "method": {"name": "r²SCAN, with Löwdin's projections of the states", "program": "our DFT code", "known_error": "In our tests on 61 crystals, our DFT code and VASP agreed within 0.05 eV on a centre and 1 point on a share nine times in ten, but another choice of orbitals often changes a share by 10 to 60% of itself, and typically moves a centre by 0.1 eV, or by 0.3 for an early metal's d and 0.7 for a metal's p."}, "notes": ["Our DFT code projects the states on free atoms' orbitals, made orthogonal by Löwdin's method, and our own script averages over energy, so counts and shares are approximate.", "A shell's centre is the mean energy of the middle 80% of its filled states, over all its element's atoms, and its marks are the means around their 10% and 90% points. Its count includes its share of the bonds, so a formally empty shell has one too.", "Energies are from the valence-band top, and states are counted down to −12 eV, or −17 for Sn 5s, Sn 5p, As 4s, As 4p and S 3p. A shell may have gaps between its marks, so its centre is a mean and needn't be a level. Weight in a distant band can pull a mark far out, and the centre too.", "The shares of the highest filled and the lowest empty state are means over any states that are degenerate with them. Those within 0.3 eV can differ, since a flatter band nearby can outweigh that state.", "The rest of the states lies in shells that aren't named, such as most elements' outer s, or in no orbital, as between the atoms. Most metals' empty p shells aren't projected on, so their neighbours' counts and shares take in part of that weight.", "These states are calculated without spin–orbit coupling, which would split Sn 5p.", "The remaining notes are on the crystal's structure and ground state.", "r²SCAN puts Cu's and Ag's filled d levels too high, so such a compound's gap is typically 0.6 to 1.1 eV too narrow, and can close."], "values": {"filled_shells": {"Cu 3d": {"electrons_per_atom": 9.7, "centre_eV": -1.99, "lower_mark_eV": -3.7, "upper_mark_eV": -0.8}, "Sn 5s": {"electrons_per_atom": 1.2, "centre_eV": -8.6, "lower_mark_eV": -14.6, "upper_mark_eV": -4.6}, "Sn 5p": {"electrons_per_atom": 2.0, "centre_eV": null, "lower_mark_eV": null, "upper_mark_eV": -2.6}, "As 4s": {"electrons_per_atom": 2.0, "centre_eV": -9.97, "lower_mark_eV": -15.0, "upper_mark_eV": -1.0}, "As 4p": {"electrons_per_atom": 2.5, "centre_eV": null, "lower_mark_eV": null, "upper_mark_eV": -2.2}, "S 3p": {"electrons_per_atom": 4.6, "centre_eV": -3.48, "lower_mark_eV": -6.6, "upper_mark_eV": -0.9}}, "shares_within_0.3_eV_of_the_valence_band_top_percent": {"S 3p": 62, "Cu 3d": 20, "As 4s": 13, "Sn 5p": 1, "As 4p": 1, "Sn 5s": 1, "the rest": 3}, "shares_within_0.3_eV_of_the_conduction_band_bottom_percent": {"S 3p": 45, "Sn 5s": 30, "Cu 3d": 11, "As 4p": 1, "Sn 5p": 1, "the rest": 11}, "shares_of_the_highest_filled_state_percent": {"S 3p": 64, "Cu 3d": 18, "As 4s": 14, "Sn 5p": 1, "the rest": 2}, "shares_of_the_lowest_empty_state_percent": {"S 3p": 39, "Sn 5s": 29, "Cu 3d": 14, "the rest": 18}}, "structure": {"cell": {"a": 7.319, "b": 7.501, "c": 10.314}, "sites": [["Cu", "4e", 0, 0.25, 0.634], ["Sn", "4a", 0, 0, 0], ["As", "4c", 0.25, 0.25, 0.25], ["S", "8h", 0, 0.0071, 0.2481], ["S", "8i", 0.2452, 0.25, 0.9989]], "relaxed_in": "r²SCAN", "starting_structure": "a calculated one from the Alexandria database"}, "ground_state": {"method": "r²SCAN", "program": "our DFT code", "energy_above_hull_meV_per_atom": 60, "magnetic_order": "none"}, "notes_on_the_results": {"notes": ["Part of Sn 5p lies far down, among the s bands, which pull its lower mark down to −14.1 eV, and can pull its centre too, which comes out at −6.88 eV, so neither is given as a value.", "Part of As 4p lies far down, among the s bands, which pull its lower mark down to −12.5 eV, and can pull its centre too, which comes out at −5.32 eV, so neither is given as a value."]}, "run_times": {"this_property": ["Our DFT code, r²SCAN single point with density of states (14 atoms, 5×5×5 k-mesh, 10×10×10 k-mesh for the density of states): 22 s on 16 vCPUs (AMD EPYC)."]}}